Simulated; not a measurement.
{"formula": "MgSn(CO3)2", "space_group": "R-3", "property": "orbital make-up of the electronic states", "method": {"name": "r²SCAN, with Löwdin's projections of the states", "program": "our DFT code", "known_error": "In our tests on 61 crystals, our DFT code and VASP agreed within 0.05 eV on a centre and 1 point on a share nine times in ten, but another choice of orbitals often changes a share by 10 to 60% of itself, and typically moves a centre by 0.1 eV, or by 0.3 for an early metal's d and 0.7 for a metal's p."}, "notes": ["Our DFT code projects the states on free atoms' orbitals, made orthogonal by Löwdin's method, and our own script averages over energy, so counts and shares are approximate.", "A shell's centre is the mean energy of the middle 80% of its filled states, over all its element's atoms, and its marks are the means around their 10% and 90% points. Its count includes its share of the bonds, so a formally empty shell has one too.", "What a shell has below the lowest energy that is counted, as in the 2s bands of N, O and F, is left out, so its count can be short.", "Energies are from the valence-band top, and states are counted down to −12 eV, or −17 for Sn 5s. A shell may have gaps between its marks, so its centre is a mean and needn't be a level. Weight in a distant band can pull a mark far out, and the centre too.", "The shares of the highest filled and the lowest empty state are means over any states that are degenerate with them. Those within 0.3 eV can differ, since a flatter band nearby can outweigh that state.", "The rest of the states lies in shells that aren't named, such as most elements' outer s, or in no orbital, as between the atoms. Most metals' empty p shells aren't projected on, so their neighbours' counts and shares take in part of that weight.", "These states are calculated without spin–orbit coupling, which would split Sn 5p.", "The remaining notes are on the crystal's structure and ground state.", "The gap in r²SCAN is typically 20 to 30% too narrow, by our tests."], "values": {"filled_shells": {"Sn 5s": {"electrons_per_atom": 1.9, "centre_eV": -3.61, "lower_mark_eV": -8.0, "upper_mark_eV": -0.1}, "Sn 5p": {"electrons_per_atom": 0.9, "centre_eV": -4.51, "lower_mark_eV": -8.5, "upper_mark_eV": -2.1}, "C 2p": {"electrons_per_atom": 1.4, "centre_eV": -6.97, "lower_mark_eV": -7.7, "upper_mark_eV": -5.4}, "O 2p": {"electrons_per_atom": 4.8, "centre_eV": -4.14, "lower_mark_eV": -8.1, "upper_mark_eV": -1.4}}, "shares_within_0.3_eV_of_the_valence_band_top_percent": {"O 2p": 61, "Sn 5s": 34, "C 2p": 1, "the rest": 4}, "shares_within_0.3_eV_of_the_conduction_band_bottom_percent": {"Sn 5p": 65, "C 2p": 16, "O 2p": 10, "the rest": 8}, "shares_of_the_highest_filled_state_percent": {"O 2p": 62, "Sn 5s": 35, "C 2p": 1, "the rest": 2}, "shares_of_the_lowest_empty_state_percent": {"Sn 5p": 65, "C 2p": 18, "O 2p": 8, "the rest": 8}}, "structure": {"cell": {"a": 4.903, "c": 16.439}, "sites": [["Mg", "3a", 0, 0, 0], ["Sn", "3b", 0, 0, 0.5], ["C", "6c", 0, 0, 0.2607], ["O", "18f", 0.0484, 0.4358, 0.4074]], "relaxed_in": "r²SCAN", "starting_structure": "a calculated one, made by putting other elements into a structure from the Materials Project or the Crystallography Open Database and relaxing it with the learned potential PET-OMat"}, "ground_state": {"method": "r²SCAN", "program": "our DFT code", "energy_above_hull_meV_per_atom": 101, "magnetic_order": "none"}, "run_times": {"this_property": ["Our DFT code, r²SCAN single point with density of states (10 atoms, 6×6×6 k-mesh, 14×14×14 k-mesh for the density of states): 14 s on 16 vCPUs (AMD EPYC)."]}}